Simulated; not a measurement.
{"formula": "K3CeSc3Se8", "space_group": "R-3m", "property": "Bader charges", "method": {"name": "r²SCAN+rVV10, with Bader's analysis of the density", "program": "our DFT code", "known_error": "In our tests on over 100 crystals, our DFT code's and VASP's mean charges of an element differed by 0.01 e in the median, and by about 0.3 e at most, in perchlorates, where our DFT code's match a calculation with all the electrons."}, "notes": ["Sites are numbered by element in the order of the structure's list, and are given only where an element's atoms differ by 0.05 e or more.", "A Bader charge is not an oxidation state: in a salt it's usually smaller, and in an alloy it also counts how the atoms share the space.", "Our own script averages the atoms' charges, and gives any maximum of the density on a bond between two like atoms of a non-metal or metalloid to those atoms.", "The remaining notes are on the crystal's structure and ground state.", "r²SCAN leaves the 4f electron of trivalent Ce at the Fermi level, which can make an insulator a metal. A partly filled 4f shell has several states in r²SCAN, and a calculation can end in one that is up to 0.1 eV per atom above the lowest."], "caution": "The crystal's structure or ground state is in some doubt; see the notes after the results.", "values": {"mean_charges_e": {"K": 0.8, "Ce": 1.83, "Sc": 1.82, "Se": -1.21}, "charges_of_unlike_sites_e": {"Se1": -1.31, "Se2": -1.18}, "mean_basin_volumes_Å3": {"K": 21.5, "Ce": 19.1, "Sc": 10.9, "Se": 37.2}}, "structure": {"cell": {"a": 7.977, "c": 22.775}, "sites": [["K", "9d", 0.5, 0, 0.5], ["Ce", "3a", 0, 0, 0], ["Sc", "9e", 0.5, 0, 0], ["Se", "6c", 0, 0, 0.268], ["Se", "18h", 0.1597, 0.8403, 0.5997]], "relaxed_in": "r²SCAN+rVV10", "starting_structure": "a calculated one from the Alexandria database"}, "ground_state": {"method": "r²SCAN+rVV10", "program": "our DFT code", "energy_above_hull_meV_per_atom": 27, "magnetic_order": "none"}, "notes_on_the_results": {"notes": ["The remaining notes are on the crystal's structure and ground state.", "At its size, the gap in r²SCAN+rVV10 is typically 20 to 40% too narrow, by our tests, and can be under half the real one.", "Its Ce comes out tetravalent, with no moment, which is doubtful in a compound without N, O, F or Cl: in our tests Ce was trivalent in all 30 such compounds that had a gap and a measured structure, though most of their formulas ask for that. So the real crystal, if it exists, may have moments on Ce, and then a narrower gap or none, whatever the method's usual error."]}, "run_times": {"this_property": ["Our DFT code, r²SCAN+rVV10 single point with Bader charges (15 atoms, 100 k-points): 63 s on 4 vCPUs (Intel Xeon)."]}}